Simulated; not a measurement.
{"formula": "Ru0.733Sc0.267Al", "space_group": "Pm-3m", "property": "random alloy", "of": {"alloy": "Ru1-xScxAl", "x": 0.267}, "method": {"name": "r²SCAN on a special quasirandom cell of 60 atoms, at 0 K and without the entropy of mixing", "program": "The DFT code, and icet 4.0 for the arrangement", "known_error": "We have no test on such alloys, and in our tests on eight alloys of two metals, the mixing energy missed the measured or fitted one by 17 meV per atom on average, and by 48 in Cu–Au."}, "notes": ["Neither end member was found to have moments, and the cell was calculated without spin.", "The distances are means over each shared site's 8 nearest atoms."], "structure": {"cell": {"a": 3.08}, "sites": [[{"Ru": 0.733, "Sc": 0.267}, "1a", 0, 0, 0], ["Al", "1b", 0.5, 0.5, 0.5]], "relaxed_in": "r²SCAN", "starting_structure": "one between the relaxed RuAl and ScAl, both begun in the structure of RuAl, which is a measured one from the Crystallography Open Database"}, "values": {"mixing_energy_meV_per_atom": 5.1, "interaction_parameter_eV_per_shared_site": 0.052, "formation_energy_eV_per_atom": -0.643, "density_g_per_cm3": 6.43, "volume_Å3_per_atom": 14.61, "volume_above_vegards_law_percent": -0.6, "mean_nearest_neighbour_distances_Å": {"Ru–Al": 2.63, "Sc–Al": 2.81}}, "ground_state": {"method": "r²SCAN", "program": "dft", "energy_above_hull_meV_per_atom": 97}, "notes_on_the_results": {"notes": ["Among measured and predicted phases the hull is of Ru2Al3 (I4/mmm), Sc6Ru5Al7 (P6_3/mcm) and Sc6Ru5Al (Immm), and lies 92 meV per atom below the end members in this structure, from which the mixing energy is taken.", "The mixing energy takes the end members on the cell's own k-points, and would be 5.4 meV per atom with them on their usual meshes. In our tests on small cells of metals, the k-points left errors of up to 4 meV per atom in the mixing energy.", "The structure is the supercell's average, in RuAl's symmetry, and the atoms lie up to 0.39 Å from its sites. A learned potential took the relaxation's first steps, and DFT finished it.", "The formation energy is relative to hcp Ru, hcp Sc (ferromagnetic in r²SCAN, unlike the real metal; the moments lower that metal by about 40 meV per Sc atom) and fcc Al."]}, "run_times": {"this_property": ["r²SCAN single point, 9 runs: from 3 s (2 atoms, 2,048 k-points, spin-polarised, light settings) to 24 s (2 atoms, 3,600 k-points) on 4 vCPUs, summing to 69 s.", "r²SCAN relaxation, 2 runs (2 atoms, 4 steps): 11 s (8,788 k-points) and 22 s (3,456 k-points) on 4 vCPUs (Intel Xeon).", "r²SCAN single point with band energies (2 atoms, 13×13×13 k-mesh, bands at 288 k-points): 8 s on 4 vCPUs (Intel Xeon).", "The learned potential PET-MAD, first guess at the structure, which DFT may not use (2 atoms): 8 s on 4 vCPUs (AMD EPYC).", "r²SCAN single point, 11 runs: from 4 s (2 atoms, 1,372 k-points, light settings) to 39 s (2 atoms, 3,600 k-points) on 4 vCPUs (Intel Xeon), summing to 1.8 min.", "r²SCAN single point (60 atoms, 120 k-points): 5.7 min on 16 vCPUs (Intel Xeon).", "r²SCAN relaxation, 3 runs (2 atoms, 4 steps): from 10 s to 17 s (both of those: 2,916 k-points, spin-polarised) on 4 vCPUs (Intel Xeon), summing to 37 s.", "r²SCAN relaxation (60 atoms, 48 k-points, 4 steps): 2.7 min on 16 vCPUs (Intel Xeon).", "r²SCAN single point with band energies (2 atoms, 1,024 k-points, bands at 190 k-points): 6 s on 4 vCPUs (Intel Xeon).", "The learned potential PET-MAD, relaxations of the shaken end members, with the choice of their supercell (60 atoms): 36 s on 4 vCPUs (Intel Xeon).", "icet and the learned potential PET-MAD, search for a special quasirandom structure, and its relaxation to start DFT from (60 atoms): 60 s on 4 vCPUs (Intel Xeon).", "r²SCAN relaxation, unconverged (60 atoms, 48 k-points, 6 steps): 5.2 min on 16 vCPUs (Intel Xeon).", "Together these used 4.0 vCPU-hours.", "Its runs, timed or not, include those on its pure end members."]}}